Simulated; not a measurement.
{"film": "amorphous InGaZnO₄ of low density (5.53 g/cm³)", "defect": "one N in place of an O", "method": "Plane-wave PAW DFT in our DFT code, at the one k-point (¼, ¼, ¼) and at the film's own fixed lattice. r²SCAN found the structures, with the middle of a smooth cutoff at 330 eV in the searches and then at 540 eV. HSE06, DD-PBE0 and HISS are single points at those structures, at 510 eV. DD-PBE0 has 1/ε∞ = 0.292 of exact exchange, by the film's calculated ε∞, and HISS is a double range-separated hybrid. An even number of electrons was relaxed without spin, and then tested for a lower magnetic state in r²SCAN, but not in the hybrids. \"HSE06, relaxed\" is no single point, but has each structure converged again in HSE06. At each charge DFT relaxed starting structures about the site. Where a first round of those gave a form of the wanted sort, with an even number of electrons, a learned potential proposed more. The lowest form of that sort was taken, which needn't be the lowest in the cell. Where hops were searched, it then settled, step by step, into any lower minimum that it reaches with its charge kept, either over less than 0.2 eV or, if that minimum is no hop away, by a way no higher than its lowest hop. The film wasn't annealed about it. At −1 it's the ion N³⁻ at the chosen O's site, or within 2.5 Å of it. At 0 that N has one hole, and at +1 it's bonded to a neighbouring O, wherever the two then lie. A lone N with two holes, or one that is bonded to several O, wasn't searched. A single hole counts as trapped if two atoms have at least 0.45 of its spin in r²SCAN, by Hirshfeld's moments. r²SCAN tends to spread a hole, and to distort the film too little about it. It may find none where a hybrid would, and the hybrids' single points may bind one too weakly. That, or a missed form, would make the correlation energy U too low. A formation energy has the Fermi level at the same method's conduction edge, counts N from ½N₂ and O from ½O₂ at rest, and has Kumagai and Oba's correction for a charge's images. A level (q/q′) is the Fermi level at which those charges' lowest forms tie. Unless they say otherwise, levels are counted from the same method's conduction edge in the perfect cell, with its atoms at rest, so a positive one is in the band. The valence edge is that cell's highest filled level, and a level under it means that the holes would rather be in the band. Two charges' forms may lie at different places, and what is calculated from both then includes the energy of that move. A site that has no such form, as one that traps nothing, has no value. Two sites that lead to one form count once. Each quantity is over the sites that have it in all the methods shown, if there are at least four, and a method that lacks over a fifth of its sites isn't shown. Any groups are by the metals about the defect's anion, or for a level or a filling about the O that was taken out.", "film's_making": "The film is modelled by 8 cubic, periodic and stoichiometric cells of 168 atoms, with no surface and no hydrogen of their own. A learned potential cooled each from a melt, at 10 K/ps from 1,900 to 700 K, in a swollen box that it then released, which left it less dense, with wider voids. r²SCAN relaxed the cells to zero pressure, though a cube keeps a shear stress of about 1 GPa, and aged them: it put a vacancy (neutral, and +2) or a proton at each O, or a hydride beside each metal atom, relaxed, undid that and relaxed again, and kept any form that was over 0.04 eV lower with no O–O or metal–metal bond. A wider search can still find lower ones. A sputtered or ALD film isn't made so, and its structure may differ.", "known_errors": {"levels": "At 30 sites of ten such defects in three compositions, r²SCAN's search was repeated with up to twice the starts and other random shakes. Of their 55 forms, 51 kept their energy within 0.05 eV. The other four differed by 0.3 to 0.5 eV (20 to 35% of r²SCAN's mean gap), two each way, so a search can miss a lower form. In cells four times as large, relaxed again in r²SCAN at the lower cutoff and with no new search, 55 formation energies moved by 0.13 eV, and 39 levels by 0.12 (root mean squares; both about 9% of that gap). Those of charged added O, of two holes and of two trapped electrons moved by up to 0.5. At the same structures, 16 r²SCAN levels differed in VASP by 0.04 eV, and 47 formation energies by 0.08 (root mean squares; 3 and 6% of that gap). From each method's conduction edge, 27 two-electron levels of added O, and of N, F or Cl in an O's place, lay on average 0.60 eV higher in r²SCAN than in the RPA with G₀W₀'s edge, and 0.42 higher in HSE06 (20 and 14% of G₀W₀'s gap). DD-PBE0's and HISS's differed from the RPA's by 2 and 4% of it (root mean squares)."}, "lab_check": {"levels": "No energy or level of this defect in an amorphous film was compared with a measurement, so those and their trends with composition are unchecked. In crystals, the enthalpies of making Zn₃N₂, GaN and InN from their metals' oxides and N₂, with O₂ given off, were compared with measured ones, at 298 K and with r²SCAN's harmonic modes. HSE06's were 8% too low (0.39 eV for each N; a root mean square), which misses our bar of 0.2 eV, DD-PBE0's 8%, r²SCAN's 6% and HISS's 3%. HSE06's changes between metals were off by 22% of the measured changes, within our bar of 50%. In crystalline ZnO, the (0/−1) level's depth under the conduction edge was compared with a measured optical threshold. HSE06's was 45% too shallow (0.95 eV), which misses our bar of 0.3 eV, r²SCAN's 72%, DD-PBE0's 30% and HISS's 27%, though a threshold can overstate a level's depth. There HSE06 puts most of the neutral form's hole on N, as is observed. The level's change between oxides is unchecked. HSE06's gap of amorphous InGaZnO₄ is 21% under measured ones, and DD-PBE0's and HISS's are 8 to 9% over."}, "density_g/cm³": 5.53, "sites": "16 in 8 cells, each an O that was chosen at random, apart from its cell's others", "of_which_are_in_a_lower_form_of_their_cell,_to_which_the_defect_led,_and_needn't_be_typical": 2, "mean_gap_eV": {"r²SCAN": 1.37, "HSE06": 2.51, "DD-PBE0": 3.62, "HISS": 3.41, "HSE06, relaxed": 2.59}, "sites_with_a_form_from_r²SCAN's_search,_by_charge": {"+1": 16, "0": 16, "−1": 16}, "sites_with_both_even_charges,_by_the_stablest_at_the_conduction_edge": {"r²SCAN": {"−1": 15, "0": 1}, "HSE06": {"−1": 15, "0": 1}, "DD-PBE0": {"−1": 16}, "HISS": {"−1": 16}, "HSE06, relaxed": {"−1": 14}}, "the level (+1/−1) from the conduction edge, in eV": {"sites": 14, "mean": {"r²SCAN": -0.69, "HSE06": -0.87, "DD-PBE0": -1.34, "HISS": -1.25, "HSE06, relaxed": -0.9}, "standard_deviation": {"r²SCAN": 0.23, "HSE06": 0.26, "DD-PBE0": 0.28, "HISS": 0.33, "HSE06, relaxed": 0.26}, "least": {"r²SCAN": -1.23, "HSE06": -1.49, "DD-PBE0": -2.01, "HISS": -2.07, "HSE06, relaxed": -1.52}, "most": {"r²SCAN": -0.27, "HSE06": -0.35, "DD-PBE0": -0.77, "HISS": -0.51, "HSE06, relaxed": -0.39}}, "the level (+1/0) from the conduction edge, in eV": {"sites": 14, "mean": {"r²SCAN": -0.81, "HSE06": -0.84, "DD-PBE0": -1.35, "HISS": -1.37, "HSE06, relaxed": -0.87}, "standard_deviation": {"r²SCAN": 0.48, "HSE06": 0.56, "DD-PBE0": 0.6, "HISS": 0.71, "HSE06, relaxed": 0.56}, "least": {"r²SCAN": -1.57, "HSE06": -1.77, "DD-PBE0": -2.38, "HISS": -2.68, "HSE06, relaxed": -1.8}, "most": {"r²SCAN": -0.12, "HSE06": -0.05, "DD-PBE0": -0.48, "HISS": -0.22, "HSE06, relaxed": -0.08}}, "the level (0/−1) from the conduction edge, in eV": {"sites": 15, "mean": {"HSE06": -0.9, "DD-PBE0": -1.34, "HISS": -1.14, "HSE06, relaxed": -0.94}, "standard_deviation": {"r²SCAN": 0.24, "HSE06": 0.27, "DD-PBE0": 0.28, "HISS": 0.32, "HSE06, relaxed": 0.27}, "least": {"r²SCAN": -0.98, "HSE06": -1.36, "DD-PBE0": -1.83, "HISS": -1.72, "HSE06, relaxed": -1.39}, "most": {"r²SCAN": -0.16, "HSE06": -0.48, "DD-PBE0": -0.92, "HISS": -0.73, "HSE06, relaxed": -0.52}}, "the level (+1/−1) over the valence edge, in eV": {"sites": 14, "mean": {"r²SCAN": 0.66, "HSE06": 1.63, "DD-PBE0": 2.27, "HISS": 2.15, "HSE06, relaxed": 1.67}, "standard_deviation": {"r²SCAN": 0.27, "HSE06": 0.31, "DD-PBE0": 0.32, "HISS": 0.38, "HSE06, relaxed": 0.31}, "least": {"r²SCAN": 0.02, "HSE06": 0.92, "DD-PBE0": 1.51, "HISS": 1.23, "HSE06, relaxed": 0.97}, "most": {"r²SCAN": 1.12, "HSE06": 2.21, "DD-PBE0": 2.9, "HISS": 2.93, "HSE06, relaxed": 2.26}}, "the level (+1/0) over the valence edge, in eV": {"sites": 14, "mean": {"r²SCAN": 0.54, "HSE06": 1.66, "DD-PBE0": 2.26, "HISS": 2.02, "HSE06, relaxed": 1.7}, "standard_deviation": {"r²SCAN": 0.51, "HSE06": 0.59, "DD-PBE0": 0.63, "HISS": 0.74, "HSE06, relaxed": 0.59}, "least": {"r²SCAN": -0.32, "HSE06": 0.63, "DD-PBE0": 1.13, "HISS": 0.62, "HSE06, relaxed": 0.69}, "most": {"r²SCAN": 1.25, "HSE06": 2.52, "DD-PBE0": 3.2, "HISS": 3.22, "HSE06, relaxed": 2.57}}, "the level (0/−1) over the valence edge, in eV": {"sites": 15, "mean": {"r²SCAN": 0.77, "HSE06": 1.6, "DD-PBE0": 2.28, "HISS": 2.26, "HSE06, relaxed": 1.64}, "standard_deviation": {"r²SCAN": 0.26, "HSE06": 0.29, "DD-PBE0": 0.31, "HISS": 0.36, "HSE06, relaxed": 0.3}, "least": {"r²SCAN": 0.36, "HSE06": 1.15, "DD-PBE0": 1.79, "HISS": 1.68, "HSE06, relaxed": 1.16}, "most": {"r²SCAN": 1.12, "HSE06": 1.96, "DD-PBE0": 2.64, "HISS": 2.65, "HSE06, relaxed": 2.01}}, "the correlation energy U, which is the second electron's level less the first's, in eV": {"sites": 14, "mean": {"r²SCAN": 0.23, "HSE06": -0.05, "DD-PBE0": 0.02, "HISS": 0.25, "HSE06, relaxed": -0.06}, "standard_deviation": {"r²SCAN": 0.61, "HSE06": 0.72, "DD-PBE0": 0.75, "HISS": 0.88, "HSE06, relaxed": 0.72}, "least": {"HSE06": -1.14, "DD-PBE0": -1.19, "HISS": -1.32, "HSE06, relaxed": -1.15}, "most": {"r²SCAN": 1.09, "HSE06": 0.96, "DD-PBE0": 1.01, "HISS": 1.27, "HSE06, relaxed": 0.98}}, "the formation energy at charge +1, in eV": {"sites": 15, "mean": {"r²SCAN": 5.34, "HSE06": 5.49, "DD-PBE0": 6.01, "HISS": 6.12, "HSE06, relaxed": 5.51}, "standard_deviation": {"r²SCAN": 0.44, "HSE06": 0.49, "DD-PBE0": 0.52, "HISS": 0.61, "HSE06, relaxed": 0.48}, "least": {"r²SCAN": 4.69, "HSE06": 4.65, "DD-PBE0": 5.09, "HISS": 4.94, "HSE06, relaxed": 4.68}, "most": {"r²SCAN": 6.18, "HSE06": 6.47, "DD-PBE0": 7.09, "HISS": 7.46, "HSE06, relaxed": 6.49}}, "the formation energy at charge 0, in eV": {"sites": 15, "mean": {"r²SCAN": 4.57, "HSE06": 4.68, "DD-PBE0": 4.69, "HISS": 4.78, "HSE06, relaxed": 4.67}, "standard_deviation": {"r²SCAN": 0.17, "HSE06": 0.19, "DD-PBE0": 0.2, "HISS": 0.23, "HSE06, relaxed": 0.19}, "least": {"r²SCAN": 4.33, "HSE06": 4.37, "DD-PBE0": 4.39, "HISS": 4.45, "HSE06, relaxed": 4.36}, "most": {"r²SCAN": 4.85, "HSE06": 4.96, "DD-PBE0": 4.99, "HISS": 5.14, "HSE06, relaxed": 4.96}}, "the formation energy at charge −1, in eV": {"sites": 15, "mean": {"r²SCAN": 3.99, "HSE06": 3.77, "DD-PBE0": 3.36, "HISS": 3.64, "HSE06, relaxed": 3.73}, "standard_deviation": {"r²SCAN": 0.19, "HSE06": 0.19, "DD-PBE0": 0.19, "HISS": 0.21, "HSE06, relaxed": 0.18}, "least": {"r²SCAN": 3.7, "HSE06": 3.49, "DD-PBE0": 3.07, "HISS": 3.29, "HSE06, relaxed": 3.45}, "most": {"r²SCAN": 4.25, "HSE06": 4.06, "DD-PBE0": 3.64, "HISS": 3.93, "HSE06, relaxed": 4.02}, "HSE06's_mean_by_the_metals": {"In2GaZn": "3.67 at 3 sites", "InGaZn2": "3.74 at 3 sites"}}, "the energy of filling the same site's vacancy from ½N₂, from charge 0 to −1, with electrons at the conduction edge, in eV": {"sites": 12, "mean": {"r²SCAN": 0.54, "HSE06": 0.54, "DD-PBE0": 0.04, "HISS": 0.01, "HSE06, relaxed": 0.51}, "standard_deviation": {"r²SCAN": 0.57, "HSE06": 0.63, "DD-PBE0": 0.66, "HISS": 0.75, "HSE06, relaxed": 0.62}, "least": {"r²SCAN": -0.26, "HSE06": -0.32, "DD-PBE0": -0.83, "HISS": -0.92, "HSE06, relaxed": -0.36}, "most": {"r²SCAN": 1.82, "HSE06": 1.91, "DD-PBE0": 1.49, "HISS": 1.62, "HSE06, relaxed": 1.86}, "note": "Those that have it needn't be typical."}, "the energy of filling the same site's vacancy from ½N₂, from charge +2 to −1, with electrons at the conduction edge, in eV": {"sites": 12, "mean": {"r²SCAN": 0.64, "HSE06": 0.18, "DD-PBE0": -1.23, "HISS": -0.97, "HSE06, relaxed": 0.08}, "standard_deviation": {"r²SCAN": 0.83, "HSE06": 0.84, "DD-PBE0": 0.86, "HISS": 0.92, "HSE06, relaxed": 0.84}, "least": {"HSE06": -0.98, "DD-PBE0": -2.37, "HISS": -2.04, "HSE06, relaxed": -1.08}, "most": {"r²SCAN": 1.98, "HSE06": 1.56, "DD-PBE0": 0.18, "HISS": 0.63, "HSE06, relaxed": 1.45}, "note": "Those that have it needn't be typical."}}